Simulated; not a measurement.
{"formula": "La2MgSnO6", "space_group": "P2_1/c", "property": "large polarons", "method": {"name": "r²SCAN, by Fröhlich's model and Feynman's solution of it, from the band masses, the Born charges and the vibrations at Γ", "program": "dft", "known_error": "In our tests on six simple semiconductors and halides, the electrons' coupling lay within 20% of the value that follows from measurements in five (listed by Devreese, arXiv:cond-mat/0004497) and was half of it in CuCl (whose measured phonon we took from memory), and holes, edges of d or f bands and compounds of Pb, Bi or Po weren't tested."}, "notes": ["Spin–orbit coupling is left out. Where an edge is made of the levels of Sn, other than s levels, it can change that carrier's mass severalfold, and the other values change with the mass.", "Masses are in electron masses, at the polar phonons' energy from each band edge, and α is the Fröhlich coupling. The model leaves out short-range forces, which can trap a carrier whatever its α.", "Here k is in the reciprocal vectors of the cell that is given.", "The remaining notes are on the crystal's structure and ground state.", "The gap in r²SCAN is typically 20 to 30% too narrow, by our tests."], "caution": "The crystal's structure or ground state is in some doubt; see the notes after the results.", "structure": {"cell": {"a": 5.64, "b": 5.732, "c": 9.804, "beta": 124.98}, "sites": [["La", "4e", 0.2389, 0.0412, 0.7496], ["Mg", "2a", 0, 0, 0], ["Sn", "2d", 0.5, 0, 0.5], ["O", "4e", 0.1613, 0.2066, 0.4519], ["O", "4e", 0.245, 0.7097, 0.4507], ["O", "4e", 0.3426, 0.0268, 0.2516]], "relaxed_in": "r²SCAN", "starting_structure": "a calculated one from the Materials Project"}, "values": {"electron_frohlich_coupling": 2.35, "electron_polaron_binding_meV": 152, "electron_polaron_mass_m_e": 1.1, "hole_frohlich_coupling": 3.55, "hole_polaron_binding_meV": 233, "hole_polaron_mass_m_e": 4.0, "mean_longitudinal_polar_phonon_meV": 62}, "ground_state": {"method": "r²SCAN", "program": "dft", "energy_above_hull_meV_per_atom": 0, "magnetic_order": "none"}, "notes_on_the_results": {"notes": ["ε∞ is 4.23 and ε₀ is 21.6, and 1/ε∞ − 1/ε₀, as a mean over directions, is 0.190. The longitudinal polar modes that screen most lie between 25 and 80 meV. One mean stands for them only roughly.", "Electrons, at Γ: the conductivity mass is 0.70, and α uses ⟨√m⟩² = 0.68. Summed over the polar modes, α is 2.35, and with a mean phonon of 62 meV the length √(ħ/2mω) is 9.5 Å. The polaron is bound by 152 meV, and its mass is 1.1.", "Holes, at the zone-boundary point k = (0.5, 0, 0): the conductivity mass is 1.8, and α uses ⟨√m⟩² = 1.5. Summed over the polar modes, α is 3.55, and with a mean phonon of 62 meV the length √(ħ/2mω) is 6.3 Å. The polaron is bound by 233 meV, and its mass is 4.0. Another valley at the zone-boundary point k = (0.5, 0.5, −0.5), 0.12 eV further from the gap, is left out.", "Each band within 0.12 eV of an edge is calculated out to 0.4 Å⁻¹ from it, and interpolated smoothly between the calculated directions. The conductivity mass is from the carriers' mean squared speed in those bands, by Boltzmann's weights. Their kT is set to two fifths of the phonons' energy, so that a parabolic band's current would be carried at that energy.", "For the coupling and the range of masses, a band is taken as a parabola in each direction, which understates α and the polaron's mass where it flattens further out. Where it doesn't reach the phonons' energy, the parabola is fitted where it comes nearest to that, and is rough. In the coupling, a split-off band counts by its Boltzmann factor at 300 K, or is left out if it's over 0.04 eV away and flat in some direction. A polaron's mass is the conductivity mass times the factor that Feynman's whole solution gives for the ellipsoid that best fits its band.", "The remaining notes are on the crystal's structure and ground state.", "Learned potentials relaxed some other structures of this formula and put them higher, and DFT didn't calculate them, so one may still be lower."]}, "run_times": {"this_property": ["r²SCAN DFPT Γ-point phonons, permittivity and Born charges with their ground state (20 atoms, 36 k-points, further k-points of its own for the field's response): 45 s on 16 vCPUs (AMD EPYC).", "r²SCAN single point with band energies, 2 runs (20 atoms, 36 k-points, bands at 105 k-points): 10 to 11 s each on 16 vCPUs (AMD EPYC).", "r²SCAN single point with band energies, 3 runs (20 atoms, 36 k-points): from 12 s to 20 s (both of those: bands at 15 k-points) on 4 vCPUs (AMD EPYC), summing to 51 s.", "Together these used 21 vCPU-minutes."]}}